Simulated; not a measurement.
{"series": "Loss of Et from SbEtₙ as a radical, in the gas", "what_changes": "the number of ligands, n", "about": "These values are gathered from the members' own records, and the series may have further members that aren't given here. A pair of members is compared in the methods that have both. The methods disagree on it if two put it in opposite orders, each by more than any stated margin, and it's otherwise too close to tell if one is within that margin. Signs are counted likewise. A percentage is null where the mean size is within the margin. Agreement between methods doesn't show that they're right.", "quantities": [{"quantity": "the reaction's enthalpy at 298 K, in kJ/mol", "methods_and_checks": ["Single points, in Gaussian bases, on PBE0-D3(BJ) structures, with shared vibrational and spin–orbit terms. CCSD(T) is in a triple-zeta basis, with MP2's correction to quadruple zeta. A member may never have been made. The check that follows covers only the members that are marked as within it. On 36 measured main-group bond enthalpies (nearly all to H, halogens or alkyls, and none of them to Ga or In), ωB97M-V is off by a mean of 10 kJ/mol (3.1%), and passes the marks that were set beforehand."], "members": [{"member": "SbEt3", "note": "It's within the check.", "ωB97M-V": 233.8, "PBE0-D3(BJ)": 226.9, "r²SCAN-D4": 210.2, "ωB97M(2)": 241.8, "CCSD(T)": 237.2}, {"member": "SbEt2", "note": "It's within the check.", "ωB97M-V": 210.1, "PBE0-D3(BJ)": 205.0, "r²SCAN-D4": 189.6, "ωB97M(2)": 214.7, "CCSD(T)": 208.9}, {"member": "SbEt", "note": "It's within the check.", "ωB97M-V": 191.4, "PBE0-D3(BJ)": 190.4, "r²SCAN-D4": 178.1, "ωB97M(2)": 193.7, "CCSD(T)": 185.9}], "agreement": {"margin": 4.0, "all methods": {"on_each_member's_sign": {"agree": 3, "disagree": 0}, "on_each_pair's_order": {"agree": 3, "disagree": 0}}, "PBE0-D3(BJ) against ωB97M-V": {"on_each_member's_sign": {"agree": 3, "disagree": 0}, "on_each_pair's_order": {"agree": 3, "disagree": 0}, "mean_difference": -4.33, "mean_absolute_difference_as_percent_of_the_mean_size": 2.0, "mean_absolute_difference_in_changes_between_members_as_percent_of_their_mean_size": 13.9}, "r²SCAN-D4 against ωB97M-V": {"on_each_member's_sign": {"agree": 3, "disagree": 0}, "on_each_pair's_order": {"agree": 3, "disagree": 0}, "mean_difference": -19.1, "mean_absolute_difference_as_percent_of_the_mean_size": 9.0, "mean_absolute_difference_in_changes_between_members_as_percent_of_their_mean_size": 24.3}, "ωB97M(2) against ωB97M-V": {"on_each_member's_sign": {"agree": 3, "disagree": 0}, "on_each_pair's_order": {"agree": 3, "disagree": 0}, "mean_difference": 4.97, "mean_absolute_difference_as_percent_of_the_mean_size": 2.3, "mean_absolute_difference_in_changes_between_members_as_percent_of_their_mean_size": 13.4}, "CCSD(T) against ωB97M-V": {"on_each_member's_sign": {"agree": 3, "disagree": 0}, "on_each_pair's_order": {"agree": 3, "disagree": 0}, "mean_difference": -1.1, "mean_absolute_difference_as_percent_of_the_mean_size": 1.6, "mean_absolute_difference_in_changes_between_members_as_percent_of_their_mean_size": 21.0}}}, {"quantity": "the length of the bond that breaks, in Å", "methods_and_checks": ["Relaxed in PBE0-D3(BJ), in the DFT code. On 33 measured gas-phase bond lengths, PBE0-D3(BJ) is off by a mean of 0.009 Å (0.5%), and passes the marks that were set beforehand."], "members": [{"member": "SbEt3", "PBE0-D3(BJ)": 2.174}, {"member": "SbEt2", "PBE0-D3(BJ)": 2.174}, {"member": "SbEt", "PBE0-D3(BJ)": 2.175}]}]}